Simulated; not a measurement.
{"formula": "Sr2SiO4", "space_group": "P2_1/c", "property": "electric field gradients and quadrupole couplings", "method": {"name": "r²SCAN", "program": "dft", "known_error": "In our tests on 74 crystals, 83 quadrupole couplings of various elements lay typically 10% from the measured ones, and within 25% four times in five, though small ones can be far off."}, "notes": ["The gradients are for atoms at rest. Vzz is the tensor's principal value of largest size. A coupling is the size of eQVzz/h, for the isotope's tabulated quadrupole moment Q (Stone, IAEA, INDC(NDS)-0833, 2021). A site's number counts its element's sites in the structure's order.", "The remaining notes are on the crystal's structure and ground state.", "The gap in r²SCAN is typically 20 to 30% too narrow, by our tests."], "caution": "Some of these results are doubtful; see the notes after them.", "values": {"sites": {"Sr1": {"Vzz_1e21_V_per_m2": 4.14, "asymmetry": 0.88, "isotope": "87Sr", "quadrupole_coupling_size_MHz": 30.6, "highest_NQR_line_MHz": 4.76}, "Sr2": {"Vzz_1e21_V_per_m2": -6.05, "asymmetry": 0.58, "isotope": "87Sr", "quadrupole_coupling_size_MHz": 44.6, "highest_NQR_line_MHz": 7.23}, "Si": {"Vzz_1e21_V_per_m2": 1.19, "asymmetry": 0.74}, "O1": {"Vzz_1e21_V_per_m2": 3.41, "asymmetry": 0.21, "Vzz_axis": "towards a neighbouring Si", "isotope": "17O", "quadrupole_coupling_size_MHz": 2.11, "highest_NQR_line_MHz": 0.628}, "O2": {"Vzz_1e21_V_per_m2": 3.51, "asymmetry": 0.37, "Vzz_axis": "towards a neighbouring Si", "isotope": "17O", "quadrupole_coupling_size_MHz": 2.17, "highest_NQR_line_MHz": 0.635}, "O3": {"Vzz_1e21_V_per_m2": 3.85, "asymmetry": 0.5, "Vzz_axis": "towards a neighbouring Si", "isotope": "17O", "quadrupole_coupling_size_MHz": 2.38, "highest_NQR_line_MHz": 0.684}, "O4": {"Vzz_1e21_V_per_m2": 3.3, "asymmetry": 0.58, "Vzz_axis": "towards a neighbouring Si", "isotope": "17O", "quadrupole_coupling_size_MHz": 2.04, "highest_NQR_line_MHz": 0.579}}}, "structure": {"cell": {"a": 5.673, "b": 7.089, "c": 11.01, "beta": 117.85}, "sites": [["Sr", "4e", 0.0296, 0.0003, 0.3026], ["Sr", "4e", 0.3135, 0.1579, 0.0767], ["Si", "4e", 0.3395, 0.7212, 0.0813], ["O", "4e", 0.155, 0.6774, 0.6412], ["O", "4e", 0.2429, 0.6816, 0.4292], ["O", "4e", 0.2909, 0.0042, 0.5698], ["O", "4e", 0.3459, 0.2308, 0.8221]], "relaxed_in": "r²SCAN", "starting_structure": "a calculated one from the Materials Project"}, "ground_state": {"method": "r²SCAN", "program": "dft", "energy_above_hull_meV_per_atom": 0, "magnetic_order": "none"}, "notes_on_the_results": {"notes": ["By Löwdin's projections, O1's p orbital along the axis of Vzz holds 1.63 electrons, and the two across it 1.73 each on average; O2's p orbital along the axis of Vzz holds 1.63 electrons, and the two across it 1.73 each on average; O3's p orbital along the axis of Vzz holds 1.63 electrons, and the two across it 1.74 each on average. These counts move charge from anions to cations, so they compare only between sites with like neighbours, and to about 0.03 electron. So small an imbalance says little about the gradient.", "Where the asymmetry is near 1, Vzz's sign and axis say little."]}, "run_times": {"this_property": ["r²SCAN single point with electric field gradients (28 atoms, 96 k-points): 13 s on 16 vCPUs (AMD EPYC).", "r²SCAN single point (28 atoms, 96 k-points): 21 s on 16 vCPUs (Intel Xeon).", "Together these used 9.1 vCPU-minutes."]}}